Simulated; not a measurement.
{"formula": "C10H12Ag2N2O6S8", "space_group": "P2_1/c", "property": "relaxed structure and formation energy", "method": {"name": "r²SCAN+rVV10", "program": "dft", "known_error": "On molecular and organic crystals with hydrogen in our tests, none with a Hubbard U, it put 14 formation energies 0.1 eV per atom below their measured enthalpies, and made volumes 5% too small, on average. Its competing phases and elements may have used any of our builds. Put on one zero, their energies agreed within 0.13 meV per atom in nine of ten, but about one magnetic run in fifty ended in another state."}, "notes": ["The hull is built from a list of measured and predicted phases of these elements, in the same method. Most of those were relaxed by a learned potential and then loosely by DFT, which in a few left the potential's cell as it was.", "In our tests the cohesive energies of 22 transition metals missed by 0.4 eV per atom on average, and a compound carries its elements' errors in proportion.", "The formation energy leaves out zero-point energy, which matters with so much hydrogen.", "An organic compound can lie far above the hull and still keep, since its bonds change only over high barriers.", "The groups are judged by their atoms' distances, and leave out bonds to metals.", "A label such as C1 counts that element's sites, in the structure's order.", "The formation energy is relative to fcc Ag, graphite, O₂ molecules, N₂ molecules, H₂ molecules and orthorhombic S₈.", "Our list of phases has no other structure of this formula, so none was compared.", "r²SCAN+rVV10 puts Cu's and Ag's filled d levels too high, so such a compound's gap is typically 0.6 to 1.1 eV too narrow, and can close."], "caution": "Some of these results are doubtful; see the notes after them.", "structure": {"cell": {"a": 14.139, "b": 8.97, "c": 7.853, "beta": 93.56}, "sites": [["Ag", "4e", 0.1243, 0.012, 0.4009], ["C", "4e", 0.1279, 0.5618, 0.4677], ["C", "4e", 0.2993, 0.5855, 0.6543], ["C", "4e", 0.3355, 0.2076, 0.5187], ["C", "4e", 0.3476, 0.5223, 0.7906], ["C", "4e", 0.465, 0.5207, 0.5499], ["O", "4e", 0.0229, 0.2372, 0.3206], ["O", "4e", 0.0405, 0.0757, 0.6493], ["O", "4e", 0.1512, 0.2429, 0.6838], ["N", "4e", 0.0716, 0.195, 0.7179], ["H", "4e", 0.0551, 0.6017, 0.4603], ["H", "4e", 0.1613, 0.5939, 0.3521], ["H", "4e", 0.1306, 0.0581, 0.9883], ["H", "4e", 0.3194, 0.2662, 0.1488], ["H", "4e", 0.2926, 0.2227, 0.9306], ["H", "4e", 0.4109, 0.222, 0.5039], ["S", "4e", 0.1838, 0.6536, 0.6534], ["S", "4e", 0.3032, 0.0133, 0.489], ["S", "4e", 0.3628, 0.6164, 0.4723], ["S", "4e", 0.4685, 0.0142, 0.2701]], "relaxed_in": "r²SCAN+rVV10", "before_relaxation": {"source": "a measured one from the Crystallography Open Database", "space_group": "P2_1/c", "cell": {"a": 14.24, "b": 9.126, "c": 8.101, "beta": 92.93}, "sites": [["Ag", "4e", 0.1214, 0.0184, 0.3903], ["C", "4e", 0.1338, 0.5658, 0.4711], ["C", "4e", 0.3023, 0.5858, 0.6534], ["C", "4e", 0.3348, 0.2092, 0.4968], ["C", "4e", 0.3494, 0.521, 0.7835], ["C", "4e", 0.4662, 0.5214, 0.5488], ["O", "4e", 0.021, 0.243, 0.3067], ["O", "4e", 0.0421, 0.0772, 0.6405], ["O", "4e", 0.1495, 0.2396, 0.684], ["N", "4e", 0.0708, 0.1924, 0.7102], ["H", "4e", 0.0666, 0.5687, 0.4761], ["H", "4e", 0.1521, 0.6172, 0.3745], ["H", "4e", 0.1543, 0.0342, 0.966], ["H", "4e", 0.2987, 0.2471, 0.0807], ["H", "4e", 0.3218, 0.2411, 0.8937], ["H", "4e", 0.4006, 0.2173, 0.5278], ["S", "4e", 0.1873, 0.6522, 0.6535], ["S", "4e", 0.3035, 0.0185, 0.4745], ["S", "4e", 0.3666, 0.621, 0.4785], ["S", "4e", 0.4689, 0.0167, 0.2622]]}}, "values": {"formation_energy_eV_per_atom": -0.054, "energy_above_hull_meV_per_atom": 465, "cohesive_energy_eV_per_atom": 4.12, "band_gap_eV": 1.72, "gap_is_direct": true, "least_direct_gap_eV": 1.72, "density_g_per_cm3": 2.43, "volume_Å3_per_atom": 12.43, "magnetic_order": "none", "covalent_groups_of_non_metals_per_formula_unit": {"C10H12S8": 1, "NO3": 2}, "dimensions_of_bonding": 3, "is_polar": false, "nearest_neighbours_Å": {"C–H": 1.09, "O–N": 1.25, "C–C": 1.35, "C–S": 1.74, "Ag–O": 2.41}, "neighbours": {"Ag": "4 O at 2.41 to 2.82 Å and 2 S at 2.58 and 2.63 Å [1 more O at 3.04 Å]", "C1 and C3": "3 H at 1.09 Å and 1 S at 1.81 Å", "C2, C4 and C5": "1 C at 1.35 to 1.36 Å and 2 S at 1.74 to 1.76 Å", "O1 and O3": "1 N at 1.25 Å and 1 Ag at 2.53 to 2.82 Å (N–O–Ag 89 to 103°)", "O2": "1 N at 1.26 Å and 2 Ag at 2.41 and 2.47 Å", "N": "3 O (2 at 1.25 and 1 at 1.26 Å)", "H1, H2, H3, H4, H5 and H6": "1 C at 1.09 Å", "S1 and S2": "2 C at 1.74 to 1.81 Å (101 to 102° apart) and 1 Ag at 2.58 to 2.63 Å", "S3 and S4": "2 C at 1.76 Å (95° apart)"}, "shortest_distances_of_other_pairs_Å": {"Ag–N": 3.06, "Ag–Ag": 3.94}, "lowest_mixture_of_other_formulas": [{"formula": "(NH4)2SO4", "space_group": "Pna2_1", "share_of_atoms": 0.375, "formation_energy_eV_per_atom": -0.92, "structure_is_from": "the Materials Project"}, {"formula": "C", "share_of_atoms": 0.25}, {"formula": "AgS2", "space_group": "Pa-3", "share_of_atoms": 0.15, "formation_energy_eV_per_atom": -0.093, "structure_is_by_analogy": true}, {"formula": "H2O", "space_group": "R-3", "share_of_atoms": 0.15, "formation_energy_eV_per_atom": -1.067, "structure_is_from": "the Materials Project"}, {"formula": "S", "share_of_atoms": 0.075}], "energy_above_that_mixture_meV_per_atom": 465}, "measured": ["The calculation began from the structure of COD 7050740 (New Journal of Chemistry, 2002).", "Measured: volume 13.14 Å³/atom (293 K, diffraction)."], "notes_on_the_results": {"notes": ["DFT reaches this structure both by itself and after a learned potential has taken the relaxation's first steps. No distortion of lower symmetry was looked for, except any that an order of spins or orbitals brings, so the crystal may be unstable against one.", "Its volume ends 5% smaller than in the measured structure from which it began.", "Through its 4 O and 2 S, Ag shares edges with 1 Ag and 1 N, and corners with 2 N. Through its 3 O, N shares an edge with 1 Ag, and corners with 2 Ag. That count leaves out C.", "No moments survive from a start with parallel spins.", "The band gap is direct, at the zone-boundary point k = (0.5, 0, 0). The conduction bands are as low at a point near k = (0, 0.33, 0), to within 0.01 eV. Here k is in the reciprocal axes of the conventional cell."]}, "run_times": {"relaxation_and_ground_state": ["The learned potential PET-MAD, first guess at the structure, which DFT may not use (80 atoms): 23 s on 4 vCPUs (Intel Xeon).", "r²SCAN+rVV10 single point, 3 runs (80 atoms): from 15 s (12 k-points, spin-polarised) to 28 s (48 k-points) on 16 vCPUs (AMD EPYC), summing to 61 s.", "r²SCAN+rVV10 relaxation, 3 runs (80 atoms): from 28 s (12 k-points, 9 steps) to 36 s (12 k-points, 12 steps) on 16 vCPUs (AMD EPYC), summing to 96 s.", "r²SCAN+rVV10 single point with band energies, 2 runs (80 atoms, 12 k-points): 24 s (bands at 28 k-points) and 62 s (bands at 81 k-points) on 16 vCPUs (AMD EPYC).", "Together these used 66 vCPU-minutes."]}}